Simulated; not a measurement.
{"formula": "C10H9ClN2O", "space_group": "P-1", "property": "effective masses", "method": {"name": "r²SCAN+rVV10 without spin–orbit coupling or phonons, as the bare bands' conductivity masses, averaged over each edge's carriers at 300 K", "program": "The DFT code and BoltzTraP2 26.3.1"}, "notes": ["A carrier's mass is the harmonic mean over directions.", "The distance to the next band is the least at one k-point, among the states within 0.1 eV of the edge.", "A density-of-states mass gives the effective density of states at 300 K, and can lie under the conductivity mass where a band isn't parabolic.", "Coordinates of k are in the reciprocal axes of the conventional cell.", "The remaining notes are on the crystal's structure and ground state.", "In a crystal of molecules, the gap in r²SCAN+rVV10 was typically 35 to 45% narrower than by G₀W₀ in our tests."], "values": {"electron_mass_mₑ": 3.3, "electron_masses_by_direction_mₑ": {"at 7° from [1−10]": 1.7, "at 6° from [110]": 3.8, "at 3° from the normal to the ab plane": 15}, "electron_density_of_states_mass_mₑ": 3.6, "effective_density_of_conduction_states_at_300_K_per_cm3": 1.7e+20, "conduction_bottom_at": "zone-boundary point k = (0, 0.5, 0)", "distance_to_the_next_conduction_band_eV": 0.12, "hole_mass_mₑ": 12, "hole_masses_by_direction_mₑ": {"at 15° from [1−10]": 9.3, "at 2° from [110]": 11, "normal to the ab plane": 22}, "hole_density_of_states_mass_mₑ": 7.4, "effective_density_of_valence_states_at_300_K_per_cm3": 5.1e+20, "valence_top_at": "zone-boundary point k = (0, 0.5, −0.5)", "distance_to_the_next_valence_band_eV": 0.01}, "structure": {"cell": {"a": 5.797, "b": 7.264, "c": 11.185, "alpha": 103.98, "beta": 96.09, "gamma": 101.19}, "sites": [["C", "2i", 0.0157, 0.2854, 0.047], ["C", "2i", 0.0114, 0.9117, 0.2013], ["C", "2i", 0.0265, 0.4496, 0.641], ["C", "2i", 0.1459, 0.583, 0.7558], ["C", "2i", 0.2017, 0.2122, 0.8634], ["C", "2i", 0.2123, 0.5887, 0.3542], ["C", "2i", 0.2148, 0.3111, 0.9874], ["C", "2i", 0.1985, 0.8386, 0.0197], ["C", "2i", 0.2118, 0.9366, 0.1441], ["C", "2i", 0.4141, 0.7143, 0.4498], ["H", "2i", 0.1101, 0.389, 0.5642], ["H", "2i", 0.3574, 0.2317, 0.8181], ["H", "2i", 0.3524, 0.8586, 0.9737], ["H", "2i", 0.3823, 0.4047, 0.0379], ["H", "2i", 0.3516, 0.769, 0.5372], ["H", "2i", 0.3765, 0.0368, 0.1944], ["H", "2i", 0.4023, 0.4363, 0.2294], ["H", "2i", 0.5013, 0.8383, 0.419], ["H", "2i", 0.5492, 0.6345, 0.4679], ["O", "2i", 0.3625, 0.6579, 0.7946], ["N", "2i", 0.034, 0.381, 0.1737], ["N", "2i", 0.2509, 0.493, 0.2407], ["Cl", "2i", 0.0262, 0.0391, 0.3562]], "relaxed_in": "r²SCAN+rVV10", "starting_structure": "a measured one from the Crystallography Open Database"}, "ground_state": {"method": "r²SCAN+rVV10", "program": "dft", "energy_above_hull_meV_per_atom": 279, "magnetic_order": "none"}, "notes_on_the_results": {"notes": ["The remaining notes are on the crystal's structure and ground state.", "Its volume ends 8% smaller than in the measured structure from which it began. The calculation leaves out thermal and zero-point expansion."], "on_the_method": {"known_error": "We have no test on crystals of molecules or on bands as narrow as its electrons' and holes', whose masses depend strongly on the functional, and whose real carriers often hop as small polarons."}}, "run_times": {"this_property": ["r²SCAN+rVV10 single point with band energies, 4 runs (46 atoms, 24 k-points): from 18 s to 39 s (both of those: bands at 320 k-points) on 16 vCPUs (AMD EPYC), summing to 1.7 min.", "BoltzTraP2, band interpolation and Boltzmann transport (46 atoms, 6 bands, 327 irreducible k-points): 3 s on 4 vCPUs (AMD EPYC).", "Together these used 28 vCPU-minutes."]}}